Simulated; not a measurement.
{"formula": "BaSn2Bi2", "space_group": "R-3m", "property": "orbital make-up of the electronic states", "method": {"name": "r²SCAN+rVV10, with Löwdin's projections of the states", "program": "our DFT code", "known_error": "In our tests on 61 crystals, our DFT code and VASP agreed within 0.05 eV on a centre and 1 point on a share nine times in ten, but another choice of orbitals often changes a share by 10 to 60% of itself, and typically moves a centre by 0.1 eV, or by 0.3 for an early metal's d and 0.7 for a metal's p."}, "notes": ["Our DFT code projects the states on free atoms' orbitals, made orthogonal by Löwdin's method, and our own script averages over energy, so counts and shares are approximate.", "A shell's centre is the mean energy of the middle 80% of its filled states, over all its element's atoms, and its marks are the means around their 10% and 90% points. Its count includes its share of the bonds, so a formally empty shell has one too.", "Energies are from the Fermi level, and states are counted down to −17 eV. A shell may have gaps between its marks, so its centre is a mean and needn't be a level. Weight in a distant band can pull a mark far out, and the centre too.", "Densities of states are of both spins, and are converged to about 5%, except beside narrow peaks and in dips. Those at the Fermi level are averaged over about 0.1 eV, so beside a steep edge they take in its tail.", "The rest of the states lies in shells that aren't named, such as most elements' outer s, or in no orbital, as between the atoms. Most metals' empty p shells aren't projected on, so their neighbours' counts and shares take in part of that weight.", "The empty d shell of Ba is projected on for the shares, and not for the counts.", "The d shell of Ba is wide enough to take in part of the neighbours' states, so its weight at the Fermi level can be too high.", "These states are calculated without spin–orbit coupling, which would split Ba 5p, Bi 6p and Sn 5p."], "caution": "The crystal's structure or ground state is in some doubt; see the notes after the results.", "values": {"filled_shells": {"Ba 5p": {"electrons_per_atom": 6.0, "centre_eV": -14.45, "lower_mark_eV": -14.6, "upper_mark_eV": -14.0}, "Sn 5s": {"electrons_per_atom": 1.7, "centre_eV": -6.85, "lower_mark_eV": -9.7, "upper_mark_eV": -1.9}, "Sn 5p": {"electrons_per_atom": 2.3, "centre_eV": null, "lower_mark_eV": null, "upper_mark_eV": -1.4}, "Bi 6s": {"electrons_per_atom": 1.8, "centre_eV": -11.16, "lower_mark_eV": -12.0, "upper_mark_eV": -8.1}, "Bi 6p": {"electrons_per_atom": 3.9, "centre_eV": -2.48, "lower_mark_eV": -6.0, "upper_mark_eV": -1.1}}, "states_at_the_fermi_level_per_eV_per_atom": 0.026, "mean_states_per_eV_per_atom_in_ranges_from_the_fermi_level": {"−1.5 to 0 eV": 0.36, "−0.3 to 0 eV": 0.043, "0 to 0.3 eV": 0.043, "0 to 1.5 eV": 0.66}, "shares_at_the_fermi_level_percent": {"Bi 6p": 35, "Sn 5p": 35, "Sn 5s": 14, "Ba 5d": 6, "Bi 6s": 5, "the rest": 4}, "states_at_the_fermi_level_per_eV_per_atom_of_its_element": {"Ba 5d": 0.008, "Sn 5s": 0.009, "Sn 5p": 0.023, "Bi 6s": 0.003, "Bi 6p": 0.023}}, "structure": {"cell": {"a": 4.642, "c": 28.599}, "sites": [["Ba", "3a", 0, 0, 0], ["Sn", "6c", 0, 0, 0.2023], ["Bi", "6c", 0, 0, 0.4132]], "relaxed_in": "r²SCAN+rVV10", "starting_structure": "a calculated one from the Alexandria database"}, "ground_state": {"method": "r²SCAN+rVV10", "program": "our DFT code", "energy_above_hull_meV_per_atom": 65, "magnetic_order": "none"}, "notes_on_the_results": {"notes": ["Part of Sn 5p lies far down, among the s bands, which pull its lower mark down to −9.2 eV, and can pull its centre too, which comes out at −3.23 eV, so neither is given as a value.", "Within 1.5 eV of the Fermi level the density of states, per eV and atom and averaged over about 0.1 eV, is highest (1.45) at the upper end of that range. Within 1.5 eV of the Fermi level it is lowest (0.014) at +0.05 eV.", "The remaining notes are on the crystal's structure and ground state.", "The ground state's bands, in r²SCAN+rVV10, touch or overlap only slightly, and that functional can close a real gap."]}, "run_times": {"this_property": ["Our DFT code, r²SCAN+rVV10 single point with density of states, 2 runs (5 atoms, 9×9×9 k-mesh, 17×17×17 k-mesh for the density of states): 26 to 27 s each on 16 vCPUs (AMD EPYC).", "Of these, the runs added for the analysis of the shells (methods run: r²SCAN+rVV10) used 7.2 vCPU-minutes.", "Of these, the runs added for the analysis of the Fermi level (methods run: r²SCAN+rVV10) used 6.9 vCPU-minutes.", "A calculation may also rest on runs that weren't added for it."]}}